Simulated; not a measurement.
{"formula": "K3Zr(SO4)F5·H2O", "space_group": "P2_1/c", "property": "spin–orbit splittings at the band edges", "method": {"name": "r²SCAN with spin–orbit coupling", "program": "dft", "known_error": "In our tests on 11 semiconductors with no atom heavier than tellurium, r²SCAN's split-off energies were typically 5% under the measured ones (in Carrier and Wei, arXiv:cond-mat/0403409), while its gaps are usually too narrow, and its spin splittings have had only one test against measurement (Sakano et al., arXiv:1205.3005)."}, "notes": ["The bands, and so the gap, were made self-consistent with spin–orbit coupling, with no atom moved.", "The crystal has an inversion, which with time reversal keeps every level twofold, so no band's spins are split.", "The remaining notes are on the crystal's structure and ground state.", "The gap in r²SCAN is typically 20 to 30% too narrow, by our tests."], "values": {"r²SCAN_gap_without_the_coupling_eV": 5.99, "r²SCAN_gap_with_the_coupling_eV": 5.98, "valence_top_at": "Γ", "conduction_bottom_at": "Γ", "valence_spin_splitting_meV": 0, "valence_spin_splitting_coefficient_α_eV_Å": 0, "conduction_spin_splitting_meV": 0, "conduction_spin_splitting_coefficient_α_eV_Å": 0}, "structure": {"cell": {"a": 6.693, "b": 16.688, "c": 10.967, "beta": 127.46}, "sites": [["K", "4e", 0.065, 0.1182, 0.4693], ["K", "4e", 0.2932, 0.1626, 0.1848], ["K", "4e", 0.4158, 0.6167, 0.5451], ["Zr", "4e", 0.2249, 0.6938, 0.8011], ["H", "4e", 0.4035, 0.5515, 0.065], ["H", "4e", 0.5187, 0.0091, 0.6965], ["S", "4e", 0.0254, 0.039, 0.8291], ["O", "4e", 0.0398, 0.0923, 0.7237], ["O", "4e", 0.0453, 0.0428, 0.2285], ["O", "4e", 0.1842, 0.5793, 0.677], ["O", "4e", 0.2599, 0.0421, 0.9853], ["O", "4e", 0.366, 0.5212, 0.1245], ["F", "4e", 0.0993, 0.2221, 0.9034], ["F", "4e", 0.1145, 0.7398, 0.9227], ["F", "4e", 0.302, 0.6884, 0.3028], ["F", "4e", 0.4868, 0.6379, 0.0038], ["F", "4e", 0.4888, 0.192, 0.7172]], "relaxed_in": "r²SCAN", "starting_structure": "a measured one from the Crystallography Open Database"}, "ground_state": {"method": "r²SCAN", "program": "dft", "energy_above_hull_meV_per_atom": 2, "magnetic_order": "none"}, "notes_on_the_results": {"notes": ["Without the coupling, neither edge is a threefold level that lies clear of the other bands, so no split-off energy is given."]}, "run_times": {"this_property": ["r²SCAN+SOC single point with band energies (68 atoms, 12 k-points, with a search for the band edges over many further k-points): 74 s on 16 vCPUs (AMD EPYC)."]}}